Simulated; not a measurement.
{"formula": "Ag3PoF7", "space_group": "Cm", "property": "relaxed structure and formation energy", "method": {"name": "r²SCAN", "program": "our DFT code", "known_error": "On oxides and halides in our tests, it missed measured formation enthalpies by 0.07 eV per atom and volumes by 1% on average."}, "notes": ["The values with spin–orbit coupling rest on a further run, with no atom moved. All the others leave it out. In our tests on six compounds, our DFT code and VASP differed by 0.01 eV per atom on average in the coupling's effect on the formation energy.", "The hull is built from a list of measured and predicted phases of these elements, in the same method. Most of those were relaxed by a learned potential and then loosely by DFT, which in a few left the potential's cell as it was.", "In our tests the cohesive energies of 22 transition metals missed by 0.4 eV per atom on average, and a compound carries its elements' errors in proportion.", "Without spin–orbit coupling, which lowers free atoms of Tl, Pb, Bi and Po, the cohesive energy is too high.", "The density takes Po's mass number as 209.", "A label such as Ag1 counts that element's sites, in the structure's order.", "Nearly all the compounds of Po from which the hull is built are copies of like elements' compounds, so a missing competing phase is likelier than usual.", "Polonium has no stable isotope, so this crystal is radioactive.", "Without spin–orbit coupling, the gap in r²SCAN of a compound of Pb, Bi or Po can be far wider than the real one, as it is in PbTe and Bi₂Te₃.", "With spin–orbit coupling a gap in r²SCAN is usually too narrow, so it needn't be nearer the real one than the gap without."], "caution": "Some of these results are doubtful; see the notes after them.", "structure": {"cell": {"a": 7.769, "b": 7.873, "c": 6.412, "beta": 119.89}, "sites": [["Ag", "2a", 0, 0, 0], ["Ag", "4b", -0.0246, 0.2131, 0.3699], ["Po", "2a", 0.4283, 0, 0.871], ["F", "2a", 0.0941, 0, 0.6894], ["F", "2a", 0.3548, 0, 0.1741], ["F", "2a", 0.6621, 0, 0.7876], ["F", "4b", 0.1233, 0.3017, 0.1154], ["F", "4b", 0.3324, 0.204, 0.6157]], "relaxed_in": "r²SCAN", "before_relaxation": {"source": "a guess, made by putting other elements into another crystal's structure, with its cell estimated from like compounds, by learned potentials and a fit to DFT's volumes", "space_group": "Cm", "cell": {"a": 8.168, "b": 7.828, "c": 6.858, "beta": 126.21}, "sites": [["Ag", "2a", 0, 0, 0], ["Ag", "4b", 0.0055, 0.2648, 0.5117], ["Po", "2a", 0.4563, 0, 0.9883], ["F", "2a", 0.1128, 0, 0.7374], ["F", "2a", 0.359, 0, 0.237], ["F", "2a", 0.6876, 0, 0.9326], ["F", "4b", 0.1392, 0.3014, 0.2477], ["F", "4b", 0.3702, 0.226, 0.7539]]}}, "values": {"formation_energy_eV_per_atom": -1.717, "energy_above_hull_meV_per_atom": 0, "cohesive_energy_eV_per_atom": 3.26, "band_gap_eV": 2.6, "gap_is_direct": false, "least_direct_gap_eV": 2.63, "density_g_per_cm3": 6.5, "volume_Å3_per_atom": 15.45, "magnetic_order": "none", "formation_energy_with_spin_orbit_eV_per_atom": -1.64, "band_gap_with_spin_orbit_eV": 2.34, "least_direct_gap_with_spin_orbit_eV": 2.4, "dimensions_of_bonding": 3, "is_polar": true, "nearest_neighbours_Å": {"Po–F": 2.13, "Ag–F": 2.28}, "neighbours": {"Ag1": "5 F at 2.28 to 2.53 Å and 2 Ag at 2.99 Å", "Ag2": "6 F at 2.39 to 2.53 Å and 1 Ag at 2.99 Å", "Po": "7 F at 2.13 to 2.28 Å", "F1, F2 and F4": "1 Po at 2.20 to 2.28 Å and 3 Ag at 2.39 to 2.53 Å", "F3": "1 Po at 2.13 Å and 1 Ag at 2.28 Å (Po–F–Ag 136°)", "F5": "1 Po at 2.14 Å and 2 Ag at 2.41 and 2.43 Å"}, "shortest_distances_of_other_pairs_Å": {"Ag–Po": 3.77}, "lowest_mixture_of_other_formulas": [{"formula": "AgF", "space_group": "P6_3/mmc", "share_of_atoms": 0.545, "formation_energy_eV_per_atom": -1.159, "structure_is_from": "our own calculations"}, {"formula": "PoF4", "space_group": "P2_1/c", "share_of_atoms": 0.455, "formation_energy_eV_per_atom": -2.345, "structure_is_by_analogy": true}], "energy_above_that_mixture_meV_per_atom": -19}, "notes_on_the_results": {"notes": ["DFT reaches this structure both by itself and after a learned potential has taken the relaxation's first steps. No distortion of lower symmetry was looked for, except any that an order of spins or orbitals brings, so the crystal may be unstable against one.", "The crystal's relaxation moved far from the starting structure.", "Through its 5 F, Ag1 shares edges with 2 Ag and 1 Po, and corners with 4 Ag (Ag–F–Ag 73 to 123°) and 3 Po. Through its 6 F, Ag2 shares edges with 3 Ag and 2 Po, and corners with 4 Ag (Ag–F–Ag 73 to 127°) and 2 Po. Through its 7 F, Po shares edges with 5 Ag, and corners with 7 Ag.", "The formation energy is relative to fcc Ag, simple cubic Po and F₂ molecules.", "The AgF in the mixture lies 20 meV per atom below a measured form, which is in space group Fm-3m (COD 9008598).", "Another structure of this formula, one built by analogy with a form of CeAg₃F₇, in space group Cm too, lies 3 meV per atom above the crystal, which counts as a tie, and its volume is about 3% larger.", "No moments survive from a start with parallel spins.", "The band gap is indirect, from a point near k = (0.08, 0.37, 0.29) to the zone-boundary point k = (0, 0, 0.5). The least direct gap lies at a point near k = (0.04, 0, 0.26). Here k is in the reciprocal axes of the conventional cell."]}, "run_times": {"relaxation_and_ground_state": ["The learned potential PET-MAD, first guess at the structure, which DFT may not use (11 atoms): 16 s on 4 vCPUs (Intel Xeon).", "Our DFT code, r²SCAN single point, 4 runs (11 atoms): from 13 s (36 k-points) to 1.8 min (60 k-points, spin-polarised) on 4 vCPUs (Intel Xeon), summing to 4.5 min.", "Our DFT code, r²SCAN relaxation, 4 runs (11 atoms): from 38 s (60 k-points, 2 steps) to 6.7 min (60 k-points, 25 steps) on 4 vCPUs (Intel Xeon), summing to 12 min.", "Our DFT code, r²SCAN single point with band energies (11 atoms, 60 k-points, bands at 119 k-points): 18 s on 16 vCPUs (Intel Xeon).", "Our DFT code, r²SCAN single point with band energies, 2 runs (11 atoms, 60 k-points): 21 s (bands at 15 k-points) and 43 s (bands at 67 k-points) on 4 vCPUs (Intel Xeon).", "Our DFT code, r²SCAN+SOC single point with band energies, 2 runs (11 atoms, 36 k-points): 32 s (bands at 14 k-points) and 6.9 min (with a search for the band edges over many further k-points) on 16 vCPUs (Intel Xeon).", "Together these used 3.2 vCPU-hours."]}}